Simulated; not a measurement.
{"formula": "Mn2AsO6", "space_group": "P321", "property": "electric field gradients and quadrupole couplings", "method": {"name": "r²SCAN+U (U = 1.7 eV on Mn)", "program": "dft", "known_error": "In our tests on 74 crystals, none a known magnet or with a U, 83 quadrupole couplings lay typically 10% from the measured ones, but small ones can be far off, and in four salts with nearly degenerate d orbitals Fe's Mössbauer splittings were mostly 1.6 to 3 times too large."}, "notes": ["The gradients are for atoms at rest. Vzz is the tensor's principal value of largest size. A coupling is the size of eQVzz/h, for the isotope's tabulated quadrupole moment Q (Stone, IAEA, INDC(NDS)-0833, 2021). A site's number counts its element's sites in the structure's order.", "The gradients are those of the magnetic state, whose order, uneven filling of the orbitals or slight distortion can give a site a gradient or an asymmetry that the structure's symmetry forbids. Where it makes a site's atoms differ, the largest is given. An NQR line leaves out the hyperfine field of that order, which would split it.", "The remaining notes are on the crystal's structure and ground state.", "r²SCAN+U can choose the wrong magnetic order, or give one to a crystal that really has none."], "caution": "The crystal's structure or ground state is in some doubt; see the notes after the results.", "values": {"sites": {"Mn1": {"Vzz_1e21_V_per_m2": -6.13, "asymmetry": 0.18, "isotope": "55Mn", "quadrupole_coupling_size_MHz": 48.9, "highest_NQR_line_MHz": 14.6}, "Mn2": {"Vzz_1e21_V_per_m2": -4.61, "asymmetry": 0.25, "isotope": "55Mn", "quadrupole_coupling_size_MHz": 36.8, "highest_NQR_line_MHz": 10.9}, "As1": {"Vzz_1e21_V_per_m2": 1.33, "asymmetry": 0.0, "Vzz_axis": "along c", "isotope": "75As", "quadrupole_coupling_size_MHz": 9.98, "highest_NQR_line_MHz": 4.99}, "As2": {"Vzz_1e21_V_per_m2": 2.13, "asymmetry": 0.0, "Vzz_axis": "along c", "isotope": "75As", "quadrupole_coupling_size_MHz": 16.1, "highest_NQR_line_MHz": 8.03}, "O1": {"Vzz_1e21_V_per_m2": -13.0, "asymmetry": 0.39, "isotope": "17O", "quadrupole_coupling_size_MHz": 8.05, "highest_NQR_line_MHz": 2.35}, "O2": {"Vzz_1e21_V_per_m2": -12.9, "asymmetry": 0.19, "isotope": "17O", "quadrupole_coupling_size_MHz": 8.01, "highest_NQR_line_MHz": 2.39}, "O3": {"Vzz_1e21_V_per_m2": -11.7, "asymmetry": 0.41, "isotope": "17O", "quadrupole_coupling_size_MHz": 7.22, "highest_NQR_line_MHz": 2.1}}}, "structure": {"cell": {"a": 8.222, "c": 4.443}, "sites": [["Mn", "3e", 0.3555, 0, 0], ["Mn", "3f", 0.687, 0, 0.5], ["As", "1a", 0, 0, 0], ["As", "2d", "1/3", "2/3", 0.486], ["O", "6g", 0.098, 0.2147, 0.2261], ["O", "6g", 0.1187, 0.5799, 0.2582], ["O", "6g", 0.2255, 0.7718, 0.7078]], "relaxed_in": "r²SCAN+U (U = 1.7 eV on Mn)", "starting_structure": "a calculated one from the Alexandria database"}, "ground_state": {"method": "r²SCAN+U", "program": "dft", "energy_above_hull_meV_per_atom": 16, "magnetic_order": "ferromagnetic", "kind_of_order_is_decided_in_this_method": false}, "notes_on_the_results": {"notes": ["By Löwdin's projections, As1's p orbital along the axis of Vzz holds 0.66 electrons, and the two across it 0.67 each on average; As2's p orbital along the axis of Vzz holds 0.65 electrons, and the two across it 0.67 each on average. These counts move charge from anions to cations, so they compare only between sites with like neighbours, and to about 0.03 electron. In our tests an imbalance of under 0.2 electron followed the gradient poorly.", "At Mn1, Mn2, O1, O2 and O3, a coarser mesh of k-points may change the gradient by up to a quarter, or by 0.04 × 10²¹ V/m² where it is small.", "The remaining notes are on the crystal's structure and ground state.", "The magnetic order is undecided, since the lowest states are too close to rank with confidence.", "The electrons with a U may settle in several states, and this is the lowest that a search found in this cell.", "The crystal comes out as a metal with its U, which suits insulators: a U favours moments, and an order of charges or orbitals that would open a gap can be missed."]}, "run_times": {"this_property": ["r²SCAN+U single point with electric field gradients, 2 runs (27 atoms, spin-polarised): 61 s (250 k-points) and 1.9 min (486 k-points) on 16 vCPUs (AMD EPYC).", "r²SCAN+U single point (27 atoms, 360 k-points, spin-polarised): 1.7 min on 16 vCPUs (AMD EPYC).", "Together these used 74 vCPU-minutes."]}}